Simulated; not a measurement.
{"material": "P4₂/mnm RuO₂(100) on Fm-3m Cu(110)", "family": "joints between two conductors", "design": {"substrate": "Cu", "film": "RuO2", "fit": 1}, "method": "One abrupt interface between two stoichiometric slabs in vacuum, at 0 K, with the film strained to the substrate. Indices are on the axes of each space group's standard setting. Each crystal was relaxed beforehand in r²SCAN+rVV10 in VASP. The learned potential PET-MAD ranked its faces and endings, and with D3 chose the arrangement, and but for magnetic metals and some other magnets set the film's thinning and inner displacements and each slab's far face, which DFT holds as they are. r²SCAN+rVV10 in our DFT code (PAW, 480 eV, dipole correction) relaxed up to 6 Å on each side of the interface, and the same atoms of each slab alone, for up to three pairs of endings. The values are those of the pair with the highest work of separation less the cost of its two cuts, which is the potential's less what the bare slabs gain in DFT.", "check_against_measurements": {"summary": "The works were compared with published values for 30 pairs. The 6 pairs of solid elements, whose values rest on estimated surface energies, were 0.27 J/m² off (root mean square), but the 24 of a metal on a carbide, nitride or boride, mostly measured as liquid drops and then raised by 28% (the median by which the solid metals' calculated surface energies exceed their liquids' measured surface tensions), were 1.3 J/m² too high on average, and their differences hardly beat predicting none (1.15 against 1.26 J/m²). The work functions of 41 faces, nearly all of elements, were 0.31 eV off, and 0.11 eV too low on average. Works between other compounds, and the distance, are unchecked. About a fifth of the library was added after this comparison: most of its magnets, ordered alloys and semimetals, every crystal of over 24 atoms, and those with Pr, Nd or a noble gas.", "properties": {"work of separation": {"bar": "missed, with an error in a change of 1.18 J/m², against a bar of 0.45 and 1.44 for predicting no change", "least_change_taken_as_resolved": "1.45 J/m²"}, "contact potential": {"bar": "missed, with an error in a change of 0.41 eV, against a bar of 0.30 and 0.82 for predicting no change", "least_change_taken_as_resolved": "0.45 eV"}}}, "warnings": ["Nothing tests how far the two crystals would react in time, or whether this interface could be grown. Other faces, endings or oxygen contents can give very different values."], "substrate": {"formula": "Cu", "space_group": "Fm-3m", "lattice_lengths_A": [3.569, 3.569, 3.569], "face": "(110)", "cells_in_the_ending": 1, "outer_planes_before_relaxing": "Cu, Cu at 1.3 Å, Cu at 2.5 Å", "bare_work_function_eV": 4.54}, "film": {"formula": "RuO2", "space_group": "P4_2/mnm", "lattice_lengths_A": [4.469, 4.469, 3.11], "face": "(100)", "cells_in_the_ending": 1, "outer_planes_before_relaxing": "O, Ru at 0.9 Å, O at 1.7 Å, O at 2.2 Å", "on_the_relaxed_bare_face": "each element's outermost atom lies at a depth of 0.0 Å for O and 0.9 Å for Ru", "note": "The lattice lengths are the unstrained crystal's, and the bare levels the strained film's.", "bare_work_function_eV": 5.78}, "fit": "2 cells of RuO₂(100) on 3 of Cu(110), with [010] along [1-1-2], in 27.0 Å² and 66 atoms; the film is strained by −0.6% and −2.2% in the plane and +2.0% along its normal", "values": {"work_of_separation_J_per_m2": 1.89, "shortest_distance_across_A": 1.92, "contact_potential_eV": 1.24}, "standard_errors": {}, "definitions": {"work_of_separation_J_per_m2": "The energy to part the interface into two relaxed slabs, with the film still strained.", "shortest_distance_across_A": "The shortest distance between an atom of the substrate and one of the film.", "contact_potential_eV": "The film's work function less the substrate's, on the bare faces that join."}, "search": ["the learned potential PET-MAD, with D3's dispersion, relaxed 32 placings, and has a work of separation of 1.99 J/m² for this one", "RuO₂ ends, before relaxing and in one cell of its face, in O, Ru at 0.9 Å, O at 1.7 Å, O at 2.2 Å"], "other_endings": [], "bonding": "shortest distance across 1.92 Å (O–Cu, the film's atom first); contacts within 1.17 times their covalent radii and 0.7 Å of both atoms' shortest: O–Cu 11.1 per nm² at 1.92–1.97 Å, Ru–Cu 3.7 per nm² at 2.59 Å", "structure": {"cell_A": [[2.524, 3.569, 0.0], [-5.048, 3.569, 0.0], [0.0, 0.0, 40.32]], "symbols": "Cu Cu Cu Cu Cu Cu Cu Cu Cu Cu Cu Cu Cu Cu Cu Cu Cu Cu Cu Cu Cu Cu Cu Cu Cu Cu Cu Cu Cu Cu O Ru O O Ru O O Ru O O Ru O O Ru O O Ru O O Ru O O Ru O O Ru O O Ru O O Ru O O Ru O", "substrate_atoms": 30, "positions_from_the_learned_potential_A": [[-1.26, 5.35, 7.32], [-2.52, 3.57, 8.46], [-1.26, 5.35, 9.76], [-2.52, 3.57, 10.99], [-1.26, 5.35, 12.23], [-2.52, 3.57, 13.48], [-1.26, 5.34, 14.72], [-2.54, 3.56, 15.97], [-1.29, 5.3, 17.24], [-2.54, 3.55, 18.45], [-3.78, 5.35, 7.32], [-5.04, 3.57, 8.46], [-3.78, 5.35, 9.76], [-5.05, 3.57, 10.99], [-3.79, 5.35, 12.23], [-5.05, 3.57, 13.47], [1.26, 1.79, 14.7], [-2.52, 7.13, 15.93], [1.26, 1.78, 17.19], [-0.04, 0.04, 18.32], [-1.26, 1.78, 7.32], [0.0, 3.57, 8.46], [-1.26, 1.78, 9.76], [0.0, 3.57, 10.99], [-1.26, 1.78, 12.23], [0.0, 3.57, 13.49], [-1.26, 1.79, 14.72], [0.01, 3.59, 16.02], [-1.26, 1.84, 17.2], [-0.05, 3.5, 18.63], [-0.9, 3.55, 33.0], [-1.82, 4.93, 32.08], [0.0, 4.83, 31.24], [-2.53, 3.92, 30.65], [-1.78, 2.31, 29.79], [-1.02, 6.06, 28.93], [-1.02, 3.38, 28.36], [-1.78, 4.98, 27.51], [-0.03, 4.8, 26.63], [-2.55, 3.91, 26.1], [-1.78, 2.31, 25.23], [-1.02, 6.06, 24.37], [-1.03, 3.38, 23.8], [-1.77, 5.0, 22.94], [-0.01, 4.83, 22.09], [-2.52, 3.95, 21.46], [-1.77, 2.31, 20.67], [-3.53, 2.52, 19.75], [-3.43, 5.34, 33.0], [0.7, 3.14, 32.08], [-2.52, 6.61, 31.24], [-0.01, 2.14, 30.65], [-4.3, 4.1, 29.79], [1.5, 4.27, 28.93], [-3.55, 5.16, 28.36], [0.74, 3.2, 27.51], [-2.55, 6.58, 26.63], [-0.02, 2.12, 26.1], [-4.31, 4.09, 25.23], [1.5, 4.28, 24.37], [-3.55, 5.17, 23.8], [0.74, 3.22, 22.94], [-2.54, 6.6, 22.11], [-0.0, 2.14, 21.51], [-4.33, 4.07, 20.73], [1.37, 4.15, 19.82]], "relaxed_positions_A": [[-1.26, 5.35, 7.32], [-2.52, 3.57, 8.46], [-1.26, 5.35, 9.76], [-2.52, 3.57, 10.99], [-1.26, 5.35, 12.23], [-2.53, 3.57, 13.49], [-1.27, 5.35, 14.74], [-2.56, 3.57, 15.98], [-1.31, 5.3, 17.27], [-2.58, 3.59, 18.46], [-3.78, 5.35, 7.32], [-5.04, 3.57, 8.46], [-3.78, 5.35, 9.76], [-5.05, 3.57, 10.99], [-3.79, 5.35, 12.23], [-5.05, 3.57, 13.47], [1.25, 1.8, 14.71], [-2.54, 7.14, 15.95], [1.23, 1.79, 17.22], [-0.09, 0.06, 18.34], [-1.26, 1.78, 7.32], [0.0, 3.57, 8.46], [-1.26, 1.78, 9.76], [0.0, 3.57, 10.99], [-1.26, 1.78, 12.23], [-0.01, 3.57, 13.5], [-1.27, 1.79, 14.74], [-0.0, 3.6, 16.04], [-1.3, 1.85, 17.23], [-0.08, 3.46, 18.65], [-0.88, 3.54, 33.02], [-1.8, 4.92, 32.1], [0.03, 4.82, 31.26], [-2.51, 3.91, 30.68], [-1.75, 2.3, 29.82], [-1.0, 6.05, 28.95], [-1.0, 3.37, 28.39], [-1.76, 4.97, 27.53], [-0.0, 4.79, 26.65], [-2.52, 3.9, 26.13], [-1.76, 2.29, 25.26], [-1.0, 6.04, 24.4], [-1.01, 3.36, 23.83], [-1.75, 4.98, 22.96], [0.03, 4.82, 22.14], [-2.49, 3.95, 21.49], [-1.74, 2.29, 20.69], [-3.47, 2.53, 19.8], [-3.4, 5.33, 33.02], [0.73, 3.13, 32.1], [-2.49, 6.6, 31.26], [0.02, 2.13, 30.68], [-4.28, 4.09, 29.82], [1.53, 4.26, 28.95], [-3.52, 5.15, 28.39], [0.77, 3.19, 27.53], [-2.52, 6.57, 26.65], [0.0, 2.11, 26.13], [-4.29, 4.08, 25.26], [1.52, 4.26, 24.4], [-3.53, 5.14, 23.83], [0.77, 3.2, 22.97], [-2.5, 6.59, 22.15], [0.03, 2.15, 21.54], [-4.32, 4.07, 20.75], [1.33, 4.09, 19.87]], "largest_force_eV_per_A": 0.025}, "run_times": ["structure search with the learned potential PET-MAD and D3 (66 atoms): 108 s on 16 vCPUs (AMD EPYC).", "r²SCAN+rVV10 relaxation of a slab in our DFT code, 3 runs (30 to 66 atoms): 42 to 139 s each on 16 vCPUs (Intel Xeon).", "r²SCAN+rVV10 single point of a slab in our DFT code, 3 runs (30 to 66 atoms): 18 to 132 s each on 16 vCPUs (AMD EPYC, Intel Xeon)."]}